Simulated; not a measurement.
{"material": "amorphous SiO₂/largely crystalline HfO₂ with an oxide layer of 50% Ag and 50% Sr, at 10.9×10¹⁴ cations/cm²", "family": "thinner and thicker dipole layers between amorphous silica and largely crystalline hafnia", "design": {"dopant": "Ag", "codopant": "Sr", "share": 50, "cations": 12}, "added_cations_1e14_per_cm2": {"Ag": 5.44, "Sr": 5.44}, "method": "Learned potentials made this structure. NEP89 quenched the two films, and PET-MAD relaxed them, and then, with every mass set to 25 u, melted the middle of the stack at 5000 K, held it at 3200 K for 4.5 ps, cooled it to 1400 K in 9 ps and then to 100 K, and relaxed it. r²SCAN at 500 eV (PAW, Γ point, dipole correction) then relaxed it for up to 12 steps, towards 0.12 eV/Å. Atoms tagged 0 stayed where the potentials put them, and those tagged 2 moved as one body. The undoped stacks' and crystalline oxides' values were calculated beforehand in the DFT code, with the same PAW files. A threshold shift is the vacuum step of a blank, which is the same stack with a layer of HfO₂, less this stack's. The blank's layer has as many cations as this one. What HSE06 adds to the blank is taken from a blank with eight. No cell was tested for whether bonds still join the silica to the hafnia.", "check_against_measurements": "At this dose the method failed its check. With La, Al and Y, mean shifts from the blank were 0.37 V off, where predicting no shift gives 0.29, though the three came out in the measured order. From the stack with no layer, which wasn't the check's zero, they were 0.20 V off. The measured values were interpolated or scaled from other doses, and the other elements and quantities are unchecked at this one. No measured shift was compared for Ag. Measured with Sr alone, in other stacks: the most negative of five caps of unknown dose (Kirsch et al., Applied Physics Letters, 2008), whose shifts were 0.25 to 0.6 V in size (Sivasubramani et al., VLSI Symposium 2007).", "limits": "There is no silicon channel, gate metal or fixed charge, and the layer was put at the interface by hand. The potentials have no explicit long-range electrostatics. PET-MAD's energies favour large dipoles more than r²SCAN's do, so it probably exaggerates differences between layers. The slab's free faces can set its gap. The melt's height is fixed by an assumed volume for each oxide, which the added thickness mostly repeats.", "note": "This is one small glass. Its step scatters from glass to glass by 0.6 to 1.2 V, depending on the layer, so only the mean of many is a prediction. A state's shares are as the DFT code divides it among the atoms, and another division would give other shares.", "zero_of_the_shifts": "The blank only adds HfO₂ to HfO₂, which should shift nothing, yet its vacuum step lies 0.41 ± 0.05 V from that of the stack with no layer, for an unknown cause. So the zero of these shifts is unsure by about that much, and those from the blank were mostly more negative than the measured ones.", "threshold_shift_of_all_cells_V": {"mean": -1.502, "standard_error": 0.084, "cells": 121, "mean_from_the_stack_with_no_layer": -1.075}, "r2SCAN": {"vacuum_step_hafnia_less_silica_eV": 1.491, "slab_gap_eV": 1.004, "highest_filled_state_shares": {"Si": 0.01, "O": 0.46, "Hf": 0.03, "Ag": 0.49, "Sr": 0.01}, "lowest_empty_state_shares": {"Si": 0.08, "O": 0.46, "Hf": 0.0, "Ag": 0.46, "Sr": 0.0}, "threshold_shift_V": -3.216, "largest_force_left_eV_per_angstrom": 0.32, "dopants": {"Ag": {"effective_coordination_number": 3.11, "oxygen_bond_angstrom": 2.287, "share_of_its_oxygens_on_Si": 0.79, "share_of_its_oxygens_on_Hf": 0.21}, "Sr": {"effective_coordination_number": 5.22, "oxygen_bond_angstrom": 2.549, "share_of_its_oxygens_on_Si": 0.44, "share_of_its_oxygens_on_Hf": 0.63}}, "Si_O_Si_bridges": 42, "oxygens_on_one_Si": 12, "O_O_bonds": 0}, "structure_from_the_learned_potentials": {"cell_angstrom": [10.5, 10.5, 30.0], "elements": "Si Si O O O O Si Si O Si Si Si O O Si O O O O O Si Si Si O Si Si O O Si Si O Si O O O O O Si Si O O O O O O O O O O O Si O Si O O O Si O O O Si O O O O O O O O Si Si O O O O O O O O Hf Hf O Hf Hf O O Hf O O Hf Hf O O O Hf O O O O O O O Hf O O Hf Hf Hf Hf O O Hf Hf O O O Hf Hf O O O O O O Hf O O Hf Hf O O O O Hf O O Hf O O O Hf O Hf O O Ag Sr O O Sr Ag Ag O O O O Sr Sr O Sr Ag Ag Ag O Sr", "tags": "010100010111011111010101011000001110111100011011101101011010000110011010122222112222222112211212121211111112222112212221112122121212211111221111111111111111111111111", "positions_angstrom": [[0.085, 1.847, 6.314], [1.041, 8.127, 9.345], [5.733, 1.923, 8.976], [1.771, 10.488, 12.731], [9.48, 2.924, 5.683], [9.494, 8.159, 6.254], [8.336, 3.964, 6.309], [2.459, 9.381, 11.773], [6.788, 7.422, 6.024], [1.78, 1.546, 13.208], [6.621, 1.655, 10.283], [6.789, 9.702, 13.251], [6.843, 3.628, 5.735], [0.3, 2.156, 12.643], [5.166, 9.458, 10.699], [1.894, 1.918, 14.732], [2.968, 8.076, 12.531], [10.278, 8.462, 12.965], [8.656, 5.58, 6.205], [7.665, 8.265, 13.733], [0.212, 9.227, 6.605], [8.587, 4.144, 10.889], [4.4, 2.756, 8.581], [4.657, 4.252, 12.196], [8.275, 7.118, 6.686], [8.776, 6.953, 9.785], [1.301, 9.042, 10.632], [4.267, 8.167, 5.242], [3.259, 9.254, 5.993], [3.869, 7.798, 8.361], [1.657, 8.867, 5.881], [5.261, 3.991, 5.996], [6.37, 7.812, 15.994], [8.156, 5.551, 10.232], [7.366, 3.092, 10.914], [4.216, 2.88, 5.371], [8.141, 10.151, 12.405], [7.911, 7.888, 15.537], [4.195, 2.881, 11.511], [3.702, 3.189, 9.957], [1.594, 2.156, 5.765], [10.28, 0.24, 6.118], [2.362, 7.375, 8.789], [4.876, 8.18, 9.654], [3.688, 10.088, 10.918], [8.092, 7.309, 8.306], [8.362, 1.464, 9.413], [2.92, 2.28, 12.3], [5.449, 1.801, 11.51], [3.715, 9.208, 7.563], [5.102, 0.938, 15.36], [8.406, 8.006, 10.98], [5.203, 6.975, 5.922], [4.895, 2.269, 14.5], [8.313, 3.641, 7.89], [3.99, 10.308, 15.53], [8.832, 8.624, 12.46], [0.012, 2.103, 7.915], [10.385, 7.003, 9.584], [4.516, 6.73, 7.361], [3.172, 1.799, 6.042], [5.078, 5.465, 5.296], [3.427, 1.845, 7.653], [9.099, 4.324, 12.38], [9.858, 3.59, 10.022], [3.462, 0.288, 5.485], [4.916, 3.97, 7.608], [6.348, 0.108, 14.446], [6.421, 10.406, 10.193], [9.313, 2.744, 8.784], [10.399, 3.676, 13.222], [0.502, 9.185, 8.223], [7.754, 9.402, 20.904], [4.292, 4.25, 22.945], [1.816, 2.494, 24.702], [4.625, 6.0, 24.756], [9.875, 2.492, 24.757], [1.816, 5.997, 24.703], [0.112, 3.998, 20.004], [6.167, 5.747, 16.391], [3.182, 9.496, 23.23], [7.065, 9.498, 24.701], [5.77, 7.746, 24.331], [0.518, 4.242, 24.332], [4.292, 0.748, 22.946], [1.764, 7.747, 22.744], [0.517, 7.743, 24.331], [0.699, 9.355, 20.165], [7.412, 3.999, 16.324], [0.521, 0.743, 24.332], [8.433, 9.495, 23.229], [5.65, 1.467, 16.804], [3.152, 6.032, 21.061], [9.545, 0.744, 22.944], [6.595, 2.835, 17.856], [7.015, 7.743, 22.744], [5.824, 2.724, 19.793], [1.816, 9.495, 24.702], [7.896, 1.419, 18.518], [7.066, 5.998, 24.704], [5.746, 5.766, 20.664], [0.36, 1.227, 19.276], [4.405, 6.178, 19.165], [2.716, 4.742, 18.745], [8.773, 9.08, 16.131], [7.007, 7.574, 20.542], [1.941, 4.39, 20.584], [3.181, 5.999, 23.23], [5.767, 0.746, 24.332], [4.624, 9.496, 24.756], [7.062, 2.495, 24.701], [9.545, 5.822, 19.522], [9.72, 4.603, 16.318], [9.875, 5.993, 24.754], [1.765, 4.246, 22.746], [3.067, 0.747, 18.861], [8.432, 2.493, 23.23], [8.432, 5.994, 23.229], [4.622, 2.499, 24.758], [5.659, 4.779, 18.138], [5.385, 5.334, 14.709], [4.139, 6.327, 16.952], [9.542, 4.242, 22.946], [9.988, 3.085, 17.458], [3.182, 2.498, 23.229], [7.014, 0.745, 22.745], [8.334, 2.629, 21.143], [5.767, 4.247, 24.333], [6.886, 4.133, 20.68], [7.012, 4.247, 22.746], [10.455, 6.046, 17.71], [1.765, 0.748, 22.745], [9.543, 7.745, 22.942], [1.899, 7.896, 20.615], [8.261, 5.896, 21.16], [2.672, 2.532, 21.047], [1.926, 0.602, 20.406], [0.608, 6.354, 20.592], [4.293, 7.748, 22.943], [9.875, 9.493, 24.756], [9.377, 2.503, 19.374], [8.336, 7.373, 19.041], [2.03, 6.188, 17.204], [3.159, 9.528, 21.14], [8.133, 4.253, 19.032], [0.768, 6.614, 13.189], [6.766, 3.572, 13.79], [1.356, 4.665, 16.05], [5.678, 9.069, 12.243], [5.71, 0.394, 20.505], [9.979, 0.704, 11.079], [8.29, 9.78, 8.822], [2.659, 7.449, 18.816], [1.2, 4.575, 13.08], [9.631, 3.558, 14.615], [2.065, 7.695, 15.904], [1.767, 2.202, 17.211], [4.132, 8.034, 14.852], [5.422, 7.944, 19.392], [3.244, 4.056, 14.413], [3.033, 9.513, 17.515], [0.284, 8.65, 15.789], [3.79, 6.174, 12.024], [8.372, 6.334, 15.651], [9.157, 9.655, 18.751]]}, "structure_after_r2SCAN": {"cell_angstrom": [10.5, 10.5, 30.0], "elements": "Si Si O O O O Si Si O Si Si Si O O Si O O O O O Si Si Si O Si Si O O Si Si O Si O O O O O Si Si O O O O O O O O O O O Si O Si O O O Si O O O Si O O O O O O O O Si Si O O O O O O O O Hf Hf O Hf Hf O O Hf O O Hf Hf O O O Hf O O O O O O O Hf O O Hf Hf Hf Hf O O Hf Hf O O O Hf Hf O O O O O O Hf O O Hf Hf O O O O Hf O O Hf O O O Hf O Hf O O Ag Sr O O Sr Ag Ag O O O O Sr Sr O Sr Ag Ag Ag O Sr", "tags": "010100010111011111010101011000001110111100011011101101011010000110011010122222112222222112211212121211111112222112212221112122121212211111221111111111111111111111111", "positions_angstrom": [[0.085, 1.847, 6.314], [1.033, 8.11, 9.344], [5.733, 1.923, 8.976], [1.71, 10.494, 12.67], [9.48, 2.924, 5.683], [9.494, 8.159, 6.254], [8.336, 3.964, 6.309], [2.449, 9.37, 11.779], [6.788, 7.422, 6.024], [1.744, 1.547, 13.176], [6.604, 1.658, 10.294], [6.744, 9.596, 13.269], [6.843, 3.628, 5.735], [0.269, 2.166, 12.62], [5.164, 9.439, 10.704], [1.866, 1.86, 14.706], [2.968, 8.104, 12.588], [10.256, 8.35, 12.884], [8.656, 5.58, 6.205], [7.633, 8.178, 13.73], [0.212, 9.227, 6.605], [8.589, 4.132, 10.908], [4.4, 2.756, 8.581], [4.615, 4.258, 12.214], [8.275, 7.118, 6.686], [8.76, 6.934, 9.789], [1.312, 9.009, 10.628], [4.267, 8.167, 5.242], [3.259, 9.254, 5.993], [3.869, 7.798, 8.361], [1.657, 8.867, 5.881], [5.261, 3.991, 5.996], [6.285, 7.746, 15.98], [8.142, 5.531, 10.227], [7.381, 3.066, 10.934], [4.216, 2.88, 5.371], [8.101, 10.098, 12.45], [7.84, 7.803, 15.566], [4.168, 2.892, 11.517], [3.7, 3.201, 9.946], [1.594, 2.156, 5.765], [10.28, 0.24, 6.118], [2.362, 7.375, 8.789], [4.882, 8.182, 9.63], [3.685, 10.063, 10.922], [8.092, 7.309, 8.306], [8.354, 1.476, 9.396], [2.881, 2.259, 12.252], [5.423, 1.816, 11.496], [3.715, 9.208, 7.563], [5.046, 0.885, 15.382], [8.364, 8.008, 10.95], [5.203, 6.975, 5.922], [4.855, 2.16, 14.435], [8.313, 3.641, 7.89], [3.896, 10.34, 15.719], [8.799, 8.564, 12.474], [0.012, 2.103, 7.915], [10.37, 6.994, 9.564], [4.516, 6.73, 7.361], [3.172, 1.799, 6.042], [5.078, 5.465, 5.296], [3.427, 1.845, 7.653], [9.118, 4.348, 12.383], [9.854, 3.598, 10.014], [3.462, 0.288, 5.485], [4.916, 3.97, 7.608], [6.208, -0.054, 14.464], [6.407, 10.418, 10.219], [9.313, 2.744, 8.784], [10.387, 3.671, 13.251], [0.502, 9.185, 8.223], [7.67, 9.284, 20.906], [4.252, 4.137, 23.003], [1.775, 2.382, 24.761], [4.584, 5.887, 24.814], [9.834, 2.379, 24.815], [1.775, 5.884, 24.761], [0.072, 3.879, 20.03], [6.115, 5.668, 16.402], [3.141, 9.384, 23.288], [7.024, 9.385, 24.759], [5.729, 7.633, 24.389], [0.478, 4.129, 24.39], [4.252, 0.635, 23.004], [1.724, 7.634, 22.802], [0.477, 7.63, 24.389], [0.679, 9.221, 20.192], [7.423, 3.937, 16.369], [0.48, 0.63, 24.39], [8.392, 9.382, 23.287], [5.71, 1.455, 16.746], [3.124, 5.9, 21.102], [9.504, 0.631, 23.003], [6.6, 2.772, 17.918], [6.974, 7.63, 22.802], [5.782, 2.689, 19.83], [1.775, 9.382, 24.761], [7.833, 1.301, 18.616], [7.026, 5.885, 24.762], [5.71, 5.664, 20.646], [0.336, 1.092, 19.34], [4.327, 5.996, 19.185], [2.681, 4.602, 18.798], [8.691, 9.001, 16.16], [6.958, 7.46, 20.564], [1.892, 4.267, 20.654], [3.14, 5.886, 23.288], [5.727, 0.633, 24.39], [4.583, 9.383, 24.814], [7.022, 2.382, 24.759], [9.514, 5.702, 19.585], [9.667, 4.418, 16.389], [9.835, 5.88, 24.812], [1.724, 4.133, 22.804], [3.064, 0.621, 18.928], [8.391, 2.38, 23.289], [8.391, 5.881, 23.287], [4.581, 2.386, 24.816], [5.58, 4.651, 18.096], [5.389, 5.192, 14.729], [4.071, 6.232, 16.944], [9.502, 4.129, 23.004], [9.908, 2.872, 17.472], [3.141, 2.385, 23.287], [6.974, 0.632, 22.803], [8.288, 2.508, 21.188], [5.726, 4.134, 24.391], [6.878, 4.041, 20.76], [6.971, 4.134, 22.805], [10.386, 5.867, 17.741], [1.724, 0.635, 22.803], [9.502, 7.632, 23.0], [1.877, 7.774, 20.655], [8.213, 5.79, 21.199], [2.633, 2.42, 21.101], [1.926, 0.477, 20.462], [0.566, 6.231, 20.647], [4.253, 7.635, 23.001], [9.834, 9.38, 24.814], [9.354, 2.366, 19.427], [8.299, 7.253, 19.086], [1.957, 6.018, 17.252], [3.132, 9.394, 21.187], [8.092, 4.132, 19.068], [1.01, 6.65, 13.578], [6.801, 3.467, 13.89], [1.336, 4.439, 16.157], [5.679, 8.977, 12.206], [5.772, 0.409, 20.639], [9.991, 0.569, 11.185], [8.382, 9.783, 8.999], [2.597, 7.286, 18.846], [1.191, 4.556, 13.139], [9.57, 3.49, 14.612], [1.891, 7.366, 15.768], [1.769, 1.948, 17.241], [3.986, 8.089, 15.039], [5.381, 7.802, 19.317], [3.221, 3.987, 14.5], [4.092, 9.363, 18.038], [0.156, 8.409, 15.858], [3.78, 6.182, 12.141], [8.304, 6.261, 15.667], [9.126, 9.551, 18.834]]}, "run_times": ["melt and quench of 2 cells with the learned potential PET-MAD, 64 runs (165 atoms): 2,866 to 7,043 s each on 4 vCPUs (AMD EPYC, Intel Xeon).", "r²SCAN relaxation, 124 runs (165 atoms): 115 to 1,288 s each on 16 vCPUs (AMD EPYC, Intel Xeon).", "HSE06 single point, 4 runs (165 atoms): 513 to 999 s each on 16 vCPUs (AMD EPYC, Intel Xeon)."]}